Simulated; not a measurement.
{"formula": "TiRh5Zn2", "space_group": "I4/mmm", "property": "optical response and colour of a metal", "method": {"name": "r²SCAN", "program": "dft", "known_error": "In our tests on 21 metals, its reflectance near 633 nm missed the measured one by 4 percentage points in the median, but by 19 to 28 in copper, TiN and AuAl₂, and in an earlier test by 38 in VN."}, "notes": ["The spectrum is that of independent particles, without local fields or spin–orbit coupling. The free electrons' damping isn't calculated, but taken as 0.1 eV. The transitions between bands are smeared by 0.1 eV, and their lifetimes, which would smooth peaks and dips, are left out.", "A reflectance is a flat surface's at normal incidence, and the colour is that of its mirror reflection in daylight. They and ε are means over polarisations. The film is free-standing and has that mean ε, and the sunlight is AM1.5G. The sphere is far smaller than the wavelength, and a value for a range is a mean over photon energy.", "The lowest plasmon is taken as the first energy at which ε₁ rises through zero with an ε₂ under 2, or under 5 if that zero is sharp. The strongest peak of energy loss can lie far higher. Over 8 eV ε₁ often grazes zero, so the plasmon can be many eV wide, and another zero could have counted. Its energy hasn't been tested against measurement."], "structure": {"cell": {"a": 3.95, "c": 14.017}, "sites": [["Ti", "2a", 0, 0, 0], ["Rh", "2b", 0, 0, 0.5], ["Rh", "8g", 0, 0.5, 0.1279], ["Zn", "4e", 0, 0, 0.2495]], "relaxed_in": "r²SCAN", "starting_structure": "a calculated one from the Alexandria database"}, "values": {"unscreened_plasma_energy_of_free_electrons_eV": 4.04, "least_unscreened_plasma_energy_over_polarisations_eV": 3.6, "polarisation_of_plasmon_and_onset": "across c", "lowest_plasmon_eV": 21.52, "interband_onset_eV": null, "reflectance_percent": {"450 nm": 68, "550 nm": 67, "633 nm": 66, "650 nm": 66}, "permittivity_at_633_nm": {"ε1": -4.0, "ε2": 40}, "interband_ε2": {"0.5 eV": 72, "0.75 eV": 69, "1 eV": 57, "1.25 eV": 59, "1.5 eV": 45, "2 eV": 39, "3 eV": 23, "5 eV": 6.3}, "plasmonic_quality_−ε1/ε2_at_633_nm": 0.1, "colour_CIELAB": {"L*": 85, "a*": 0, "b*": -1, "C*": 1}, "sunlight_absorbed_by_an_opaque_piece_percent": 33, "daylight_through_a_10_nm_film_percent": 10, "width_of_hyperbolic_range_eV": 0.0, "absorption_of_a_small_sphere_in_water_um2_per_um3": {"400 to 700 nm": 8.1, "700 to 1350 nm": 2.9}, "mean_interband_ε2_from_800_to_2500_nm": 60}, "ground_state": {"method": "r²SCAN", "program": "dft", "energy_above_hull_meV_per_atom": 39, "magnetic_order": "none"}, "notes_on_the_results": {"notes": ["The free electrons' plasma energy is 4.04 eV (4.2 across c and 3.6 along c). The plasmon is given for light polarised across c, where the crystal conducts best. That polarisation's ε₁ first rises through zero at 0.65 eV, but with an ε₂ of 71 that is too damped to count as a plasmon. The lowest zero that is sharp, or has little loss, is the plasmon at 21.52 eV.", "For light polarised across c, the ε₂ of the transitions between bands is already over 1 at 0.3 eV, the lowest energy that is looked at, so no onset is given. A clear window, in which it stays under 1 just above the plasmon, is looked for only where the plasmon lies under 5 eV.", "At 633 nm, by axis, ε is 1.8 + 41i across c and −16 + 39i along c. Depending on the polarisation, it reflects 64% across c and 71% along c, a contrast of 7 points.", "The absorption of a small sphere of it in water has no strong, clear peak between 0.5 and 5 eV, but rises to 82 μm² per μm³ by 5 eV. The sphere's plasmon needs ε₁ near −3.5 and a small ε₂.", "From 1.38 eV to 2.00 eV, ε₁ is negative for one polarisation and positive for another, and that is the widest of several such stretches. But to count as hyperbolic it has to be larger in size than ε₂ in both, and no such range is 0.05 eV wide. Within that stretch it comes nearest at 1.60 eV, where ε is 9.3 + 37i across c and −15 + 55i along c."]}, "run_times": {"this_property": ["r²SCAN single point with independent-particle optics (8 atoms, 512 k-points, 127 bands, k·p interpolation between the k-points): 73 s on 4 vCPUs (AMD EPYC)."]}}